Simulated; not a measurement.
{"formula": "Ca3SnTe4", "space_group": "P4/mmm", "property": "orbital make-up of the electronic states", "method": {"name": "r²SCAN+rVV10, with Löwdin's projections of the states", "program": "our DFT code", "known_error": "In our tests on 61 crystals, our DFT code and VASP agreed within 0.05 eV on a centre and 1 point on a share nine times in ten, but another choice of orbitals often changes a share by 10 to 60% of itself, and typically moves a centre by 0.1 eV, or by 0.3 for an early metal's d and 0.7 for a metal's p."}, "notes": ["Our DFT code projects the states on free atoms' orbitals, made orthogonal by Löwdin's method, and our own script averages over energy, so counts and shares are approximate.", "A shell's centre is the mean energy of the middle 80% of its filled states, over all its element's atoms, and its marks are the means around their 10% and 90% points. Its count includes its share of the bonds, so a formally empty shell has one too.", "Energies are from the valence-band top, and states are counted down to −17 eV. A shell may have gaps between its marks, so its centre is a mean and needn't be a level. Weight in a distant band can pull a mark far out, and the centre too.", "The shares of the highest filled and the lowest empty state are means over any states that are degenerate with them. Those within 0.3 eV can differ, since a flatter band nearby can outweigh that state.", "The rest of the states lies in shells that aren't named, such as most elements' outer s, or in no orbital, as between the atoms. Most metals' empty p shells aren't projected on, so their neighbours' counts and shares take in part of that weight.", "The empty d shell of Ca is projected on for the shares, and not for the counts.", "The d shell of Ca is wide enough to take in part of the neighbours' states, so its weight in the filled states can be too high.", "These states are calculated without spin–orbit coupling, which would split Sn 5p and Te 5p.", "The remaining notes are on the crystal's structure and ground state.", "Without spin–orbit coupling, a narrow gap in r²SCAN+rVV10 of a compound of Sb, Te, Hg or Tl can be too wide as well as too narrow.", "With spin–orbit coupling a gap in r²SCAN+rVV10 is usually too narrow, so it needn't be nearer the real one than the gap without."], "structure": {"cell": {"a": 4.486, "c": 12.738}, "sites": [["Ca", "1a", 0, 0, 0], ["Ca", "2h", 0.5, 0.5, 0.2498], ["Sn", "1b", 0, 0, 0.5], ["Te", "1c", 0.5, 0.5, 0], ["Te", "1d", 0.5, 0.5, 0.5], ["Te", "2g", 0, 0, 0.2499]], "relaxed_in": "r²SCAN+rVV10", "starting_structure": "a calculated one, made by putting other elements into a structure from the Materials Project or the Crystallography Open Database and relaxing it with the learned potential PET-OMat"}, "values": {"filled_shells": {"Sn 5s": {"electrons_per_atom": 1.9, "centre_eV": -6.16, "lower_mark_eV": -9.3, "upper_mark_eV": -1.0}, "Sn 5p": {"electrons_per_atom": 1.9, "centre_eV": null, "lower_mark_eV": null, "upper_mark_eV": -1.6}, "Te 5s": {"electrons_per_atom": 1.8, "centre_eV": -11.1, "lower_mark_eV": -11.6, "upper_mark_eV": -10.0}, "Te 5p": {"electrons_per_atom": 5.1, "centre_eV": -2.57, "lower_mark_eV": -4.0, "upper_mark_eV": -1.5}}, "shares_within_0.3_eV_of_the_valence_band_top_percent": {"Te 5p": 49, "Sn 5s": 29, "Sn 5p": 9, "Ca 3d": 8, "Te 5s": 1, "the rest": 3}, "shares_within_0.3_eV_of_the_conduction_band_bottom_percent": {"Sn 5p": 77, "Te 5s": 10, "Te 5p": 6, "Sn 5s": 1, "Ca 3d": 1, "the rest": 5}, "shares_of_the_highest_filled_state_percent": {"Te 5p": 56, "Sn 5s": 33, "Ca 3d": 8, "the rest": 3}, "shares_of_the_lowest_empty_state_percent": {"Sn 5p": 77, "Te 5s": 15, "Te 5p": 1, "the rest": 6}}, "ground_state": {"method": "r²SCAN+rVV10", "program": "our DFT code", "energy_above_hull_meV_per_atom": 12, "magnetic_order": "none"}, "notes_on_the_results": {"notes": ["Part of Sn 5p lies far down, among the s bands, which pull its lower mark down to −10.8 eV, and can pull its centre too, which comes out at −4.02 eV, so neither is given as a value."]}, "run_times": {"this_property": ["Our DFT code, r²SCAN+rVV10 single point with density of states, 2 runs (8 atoms, 147 k-points, 845-point k-mesh for the density of states): 15 s each on 16 vCPUs (AMD EPYC).", "Of these, the runs added for the analysis of the shells (methods run: r²SCAN+rVV10) used 4.0 vCPU-minutes.", "Of these, the runs added for the analysis of the band edges (methods run: r²SCAN+rVV10) used 4.0 vCPU-minutes.", "A calculation may also rest on runs that weren't added for it."]}}